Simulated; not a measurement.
{"formula": "SrLaCuTe3", "space_group": "Cmcm", "property": "orbital make-up of the electronic states", "method": {"name": "r²SCAN+rVV10, with Löwdin's projections of the states", "program": "our DFT code", "known_error": "In our tests on 61 crystals, our DFT code and VASP agreed within 0.05 eV on a centre and 1 point on a share nine times in ten, but another choice of orbitals often changes a share by 10 to 60% of itself, and typically moves a centre by 0.1 eV, or by 0.3 for an early metal's d and 0.7 for a metal's p."}, "notes": ["Our DFT code projects the states on free atoms' orbitals, made orthogonal by Löwdin's method, and our own script averages over energy, so counts and shares are approximate.", "A shell's centre is the mean energy of the middle 80% of its filled states, over all its element's atoms, and its marks are the means around their 10% and 90% points. Its count includes its share of the bonds, so a formally empty shell has one too.", "Energies are from the valence-band top, and states are counted down to −12 eV, or −17 for La 5d, Te 5s and Te 5p. A shell may have gaps between its marks, so its centre is a mean and needn't be a level. Weight in a distant band can pull a mark far out, and the centre too.", "The shares of the highest filled and the lowest empty state are means over any states that are degenerate with them. Those within 0.3 eV can differ, since a flatter band nearby can outweigh that state.", "The rest of the states lies in shells that aren't named, such as most elements' outer s, or in no orbital, as between the atoms. Most metals' empty p shells aren't projected on, so their neighbours' counts and shares take in part of that weight.", "The empty d shell of Sr is projected on for the shares, and not for the counts.", "The d shells of Sr and La are wide enough to take in part of the neighbours' states, so their weight in the filled states can be too high.", "The f shell of La is empty in the free atom, so its count is mixed in from other states, and its weight in the filled states depends much on the projection.", "These states are calculated without spin–orbit coupling, which would split Te 5p.", "The remaining notes are on the crystal's structure and ground state.", "r²SCAN+rVV10 puts Cu's and Ag's filled d levels too high, so such a compound's gap is typically 0.6 to 1.1 eV too narrow, and can close.", "With spin–orbit coupling a gap in r²SCAN+rVV10 is usually too narrow, so it needn't be nearer the real one than the gap without."], "values": {"filled_shells": {"La 5d": {"electrons_per_atom": 2.0, "centre_eV": null, "lower_mark_eV": null, "upper_mark_eV": -0.9}, "La 4f": {"electrons_per_atom": 0.2, "centre_eV": -1.26, "lower_mark_eV": -3.9, "upper_mark_eV": -0.3}, "Cu 3d": {"electrons_per_atom": 9.8, "centre_eV": -1.92, "lower_mark_eV": -2.9, "upper_mark_eV": -0.8}, "Te 5s": {"electrons_per_atom": 1.8, "centre_eV": -10.64, "lower_mark_eV": -11.1, "upper_mark_eV": -9.3}, "Te 5p": {"electrons_per_atom": 4.9, "centre_eV": -2.25, "lower_mark_eV": -3.7, "upper_mark_eV": -0.7}}, "shares_within_0.3_eV_of_the_valence_band_top_percent": {"Te 5p": 62, "Cu 3d": 25, "La 4f": 5, "La 5d": 4, "Sr 4d": 2, "the rest": 2}, "shares_within_0.3_eV_of_the_conduction_band_bottom_percent": {"La 5d": 61, "Sr 4d": 21, "Te 5p": 7, "Cu 3d": 3, "La 4f": 2, "the rest": 6}, "shares_of_the_highest_filled_state_percent": {"Te 5p": 66, "Cu 3d": 20, "La 4f": 9, "Sr 4d": 1, "the rest": 3}, "shares_of_the_lowest_empty_state_percent": {"La 5d": 61, "Sr 4d": 23, "Te 5p": 6, "Cu 3d": 5, "the rest": 5}}, "structure": {"cell": {"a": 4.43, "b": 14.425, "c": 11.858}, "sites": [["Sr", "4c", 0, 0.2481, 0.25], ["La", "4a", 0, 0, 0], ["Cu", "4c", 0, 0.5302, 0.25], ["Te", "4c", 0, 0.9219, 0.25], ["Te", "8f", 0, 0.3545, 0.5773]], "relaxed_in": "r²SCAN+rVV10", "starting_structure": "a calculated one from the Open Quantum Materials Database"}, "ground_state": {"method": "r²SCAN+rVV10", "program": "our DFT code", "energy_above_hull_meV_per_atom": 39, "magnetic_order": "none"}, "notes_on_the_results": {"notes": ["Part of La 5d lies far down, among the s bands, which pull its lower mark down to −9.2 eV, and can pull its centre too, which comes out at −2.87 eV, so neither is given as a value."]}, "run_times": {"this_property": ["Our DFT code, r²SCAN+rVV10 single point with density of states, 2 runs (12 atoms, 108 k-points, 845-point k-mesh for the density of states): 46 to 49 s each on 16 vCPUs (AMD EPYC).", "Of these, the runs added for the analysis of the shells (methods run: r²SCAN+rVV10) used 13 vCPU-minutes.", "Of these, the runs added for the analysis of the band edges (methods run: r²SCAN+rVV10) used 12 vCPU-minutes.", "A calculation may also rest on runs that weren't added for it."]}}